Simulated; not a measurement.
{"series": "Guests making the same hops into vacancies of amorphous Ti₄₂C₁₇N₄₁: hop 3, between sites of Ti", "what_changes": "the guest", "about": "These values are gathered from the members' own records, and the series may have further members that aren't given here. A pair of members is compared in the methods that have both. The methods disagree on it if two put it in opposite orders, each by more than any stated margin, and it's otherwise too close to tell if one is within that margin. Signs are counted likewise. A percentage is null where the mean size is within the margin. Agreement between methods doesn't show that they're right.", "quantities": [{"quantity": "the energy of putting the guest on that site, against both elements, in eV", "methods_and_checks": ["Plane-wave PAW DFT, on paths that a learned potential proposed, in cells of 100 to 120 atoms that learned potentials quenched. The other methods are single points on them, and PBEsol's and RPBE's are scaled to their own volumes. This sort of host hasn't been checked. In metallic glasses, changes between guests in the main method's mean activation over the host's own atom missed those in measured activation energies of diffusion by 105% of their size. Sites differ, and one guest's barriers in one host scatter by a median 60% of their mean."], "members": [{"member": "Li", "r²SCAN": 1.74, "PBEsol": 2.13, "RPBE": 1.57}, {"member": "Be", "r²SCAN": 1.76, "PBEsol": 2.08, "RPBE": 1.57}, {"member": "B", "note": "With no vacancy beside it, the guest slid 1.0 Å off the site.", "r²SCAN": 2.14, "PBEsol": 2.42, "RPBE": 1.84}, {"member": "Na", "r²SCAN": 3.28, "PBEsol": 3.74, "RPBE": 3.29}, {"member": "Mg", "r²SCAN": 2.1, "PBEsol": 2.38, "RPBE": 2.05}, {"member": "Al", "r²SCAN": 1.97, "PBEsol": 2.18, "RPBE": 1.87}, {"member": "Si", "r²SCAN": 2.79, "PBEsol": 2.79, "RPBE": 2.58}, {"member": "P", "r²SCAN": 4.24, "PBEsol": 4.03, "RPBE": 3.82}, {"member": "K", "r²SCAN": 5.62, "PBEsol": 5.86, "RPBE": 5.62}, {"member": "V", "r²SCAN": 0.97, "PBEsol": 0.97, "RPBE": 0.9}, {"member": "Cr"}, {"member": "Mn"}, {"member": "Co"}, {"member": "Ni"}, {"member": "Cu", "r²SCAN": 3.42, "PBEsol": 3.65, "RPBE": 3.16}, {"member": "Zn", "r²SCAN": 3.46, "PBEsol": 3.71, "RPBE": 3.3}, {"member": "Ga", "r²SCAN": 3.8, "PBEsol": 3.91, "RPBE": 3.61}, {"member": "Ge", "r²SCAN": 5.1, "PBEsol": 4.81, "RPBE": 4.6}, {"member": "Y", "r²SCAN": 1.56, "PBEsol": 1.54, "RPBE": 1.51}, {"member": "Zr", "r²SCAN": 0.52, "PBEsol": 0.45, "RPBE": 0.47}, {"member": "Nb", "r²SCAN": 1.05, "PBEsol": 0.9, "RPBE": 0.92}, {"member": "Mo", "r²SCAN": 2.15, "PBEsol": 1.86, "RPBE": 1.95}, {"member": "Ru", "r²SCAN": 3.4, "PBEsol": 3.36, "RPBE": 3.07}, {"member": "Rh", "r²SCAN": 3.3, "PBEsol": 3.39, "RPBE": 3.08}, {"member": "Pd", "r²SCAN": 3.61, "PBEsol": 3.77, "RPBE": 3.27}, {"member": "Ag", "r²SCAN": 4.66, "PBEsol": 4.81, "RPBE": 4.35}, {"member": "In", "r²SCAN": 5.2, "PBEsol": 5.27, "RPBE": 5.06}, {"member": "Sn", "r²SCAN": 5.95, "PBEsol": 5.73, "RPBE": 5.5}, {"member": "Sb", "r²SCAN": 6.4, "PBEsol": 5.92, "RPBE": 5.92}, {"member": "Hf", "r²SCAN": 0.46, "PBEsol": 0.42, "RPBE": 0.49}, {"member": "Ta", "r²SCAN": 1.1, "PBEsol": 0.93, "RPBE": 0.98}, {"member": "W", "r²SCAN": 2.52, "PBEsol": 2.18, "RPBE": 2.24}, {"member": "Re", "r²SCAN": 3.31, "PBEsol": 3.0, "RPBE": 3.1}, {"member": "Ir", "r²SCAN": 3.95, "PBEsol": 3.98, "RPBE": 3.68}, {"member": "Pt", "r²SCAN": 3.87, "PBEsol": 4.1, "RPBE": 3.49}, {"member": "Au", "r²SCAN": 4.76, "PBEsol": 4.91, "RPBE": 4.36}, {"member": "Bi", "r²SCAN": 7.25, "PBEsol": 6.88, "RPBE": 6.67}]}, {"quantity": "the guest's binding to the vacancy, positive where they attract, in eV", "methods_and_checks": ["Plane-wave PAW DFT, on paths that a learned potential proposed, in cells of 100 to 120 atoms that learned potentials quenched. The other methods are single points on them, and PBEsol's and RPBE's are scaled to their own volumes. This sort of host hasn't been checked. In metallic glasses, changes between guests in the main method's mean activation over the host's own atom missed those in measured activation energies of diffusion by 105% of their size. Sites differ, and one guest's barriers in one host scatter by a median 60% of their mean."], "members": [{"member": "Li", "note": "The guest's places with and without the vacancy are 1.3 Å apart, so the difference between two sites might count as binding."}, {"member": "Be", "r²SCAN": -0.12, "PBEsol": -0.09, "RPBE": 0.03}, {"member": "B", "note": "Its record lists a doubt.", "r²SCAN": 0.02, "PBEsol": 0.02, "RPBE": 0.09}, {"member": "Na", "note": "The pair falls from its start with hardly any barrier, so that is no resting place."}, {"member": "Mg", "note": "The guest's places with and without the vacancy are 1.2 Å apart, so the difference between two sites might count as binding."}, {"member": "Al", "note": "The pair falls from its start with hardly any barrier, so that is no resting place."}, {"member": "Si", "r²SCAN": -0.12, "PBEsol": -0.04, "RPBE": -0.08}, {"member": "P", "note": "The guest's places with and without the vacancy are 1.5 Å apart, so the difference between two sites might count as binding."}, {"member": "K", "note": "The guest's places with and without the vacancy are 1.7 Å apart, so the difference between two sites might count as binding."}, {"member": "V", "r²SCAN": 0.06, "PBEsol": -0.01, "RPBE": 0.0}, {"member": "Cr"}, {"member": "Mn"}, {"member": "Co"}, {"member": "Ni"}, {"member": "Cu", "note": "The guest's places with and without the vacancy are 1.3 Å apart, so the difference between two sites might count as binding."}, {"member": "Zn", "note": "The guest's places with and without the vacancy are 1.3 Å apart, so the difference between two sites might count as binding."}, {"member": "Ga", "note": "The guest's places with and without the vacancy are 1.4 Å apart, so the difference between two sites might count as binding."}, {"member": "Ge", "note": "The guest's places with and without the vacancy are 1.5 Å apart, so the difference between two sites might count as binding."}, {"member": "Y", "r²SCAN": 1.02, "PBEsol": 0.95, "RPBE": 1.02}, {"member": "Zr", "r²SCAN": 0.37, "PBEsol": 0.36, "RPBE": 0.35}, {"member": "Nb", "r²SCAN": 0.17, "PBEsol": 0.13, "RPBE": 0.13}, {"member": "Mo", "r²SCAN": 0.21, "PBEsol": 0.14, "RPBE": 0.2}, {"member": "Ru", "r²SCAN": 0.06, "PBEsol": 0.09, "RPBE": 0.0}, {"member": "Rh", "PBEsol": 0.47}, {"member": "Pd", "note": "Its record lists a doubt.", "r²SCAN": 0.74, "PBEsol": 0.67, "RPBE": 0.7}, {"member": "Ag", "note": "Its record lists a doubt.", "r²SCAN": 0.95, "PBEsol": 0.95, "RPBE": 0.93}, {"member": "In", "note": "The guest's places with and without the vacancy are 1.2 Å apart, so the difference between two sites might count as binding."}, {"member": "Sn", "note": "The guest's places with and without the vacancy are 1.3 Å apart, so the difference between two sites might count as binding."}, {"member": "Sb", "r²SCAN": 1.66, "PBEsol": 1.31, "RPBE": 1.56}, {"member": "Hf", "r²SCAN": 0.33, "PBEsol": 0.33, "RPBE": 0.32}, {"member": "Ta", "r²SCAN": 0.17, "PBEsol": 0.15, "RPBE": 0.14}, {"member": "W", "r²SCAN": 0.25, "PBEsol": 0.23, "RPBE": 0.2}, {"member": "Re", "r²SCAN": 0.32, "PBEsol": 0.29, "RPBE": 0.32}, {"member": "Ir", "note": "The guest's places with and without the vacancy are 1.1 Å apart, so the difference between two sites might count as binding."}, {"member": "Pt", "note": "Its record lists a doubt.", "r²SCAN": 0.98, "PBEsol": 0.91, "RPBE": 0.86}, {"member": "Au", "note": "The guest's places with and without the vacancy are 1.2 Å apart, so the difference between two sites might count as binding."}, {"member": "Bi", "note": "Its record lists a doubt.", "r²SCAN": 1.82, "PBEsol": 1.68, "RPBE": 1.72}]}, {"quantity": "the hop's barrier, in eV", "methods_and_checks": ["Plane-wave PAW DFT, on paths that a learned potential proposed, in cells of 100 to 120 atoms that learned potentials quenched. The other methods are single points on them, and PBEsol's and RPBE's are scaled to their own volumes. This sort of host hasn't been checked. In metallic glasses, changes between guests in the main method's mean activation over the host's own atom missed those in measured activation energies of diffusion by 105% of their size. Sites differ, and one guest's barriers in one host scatter by a median 60% of their mean."], "members": [{"member": "Li", "note": "The guest hardly rests at its start, as its path rises by under 0.05 eV, on the band or in the single points."}, {"member": "Be", "r²SCAN": 0.52, "PBEsol": 0.37}, {"member": "B", "note": "Its record lists a doubt.", "r²SCAN": 1.91, "PBEsol": 1.74, "RPBE": 1.95}, {"member": "Na", "note": "The guest hardly rests at its start, as its path rises by under 0.05 eV, on the band or in the single points."}, {"member": "Mg", "note": "Its record lists a doubt.", "r²SCAN": 0.07, "PBEsol": 0.09, "RPBE": 0.11}, {"member": "Al", "note": "The guest hardly rests at its start, as its path rises by under 0.05 eV, on the band or in the single points."}, {"member": "Si", "r²SCAN": 0.33, "PBEsol": 0.19, "RPBE": 0.29}, {"member": "P", "note": "Its record lists a doubt.", "r²SCAN": 1.82, "PBEsol": 1.82, "RPBE": 1.68}, {"member": "K", "note": "From both sites the guest relaxed to within 1 Å of one place, so it makes no hop between them."}, {"member": "Ti", "r²SCAN": 0.81, "PBEsol": 0.87, "RPBE": 0.83}, {"member": "V", "r²SCAN": 1.09, "PBEsol": 1.42, "RPBE": 1.2}, {"member": "Cr"}, {"member": "Mn"}, {"member": "Co"}, {"member": "Ni"}, {"member": "Cu", "note": "Its record lists a doubt.", "r²SCAN": 0.42, "PBEsol": 0.46, "RPBE": 0.47}, {"member": "Zn", "note": "Its record lists a doubt.", "r²SCAN": 0.21, "PBEsol": 0.27, "RPBE": 0.27}, {"member": "Ga", "note": "Its record lists a doubt.", "r²SCAN": 0.33, "PBEsol": 0.38, "RPBE": 0.32}, {"member": "Ge", "note": "Its record lists a doubt.", "r²SCAN": 0.84, "PBEsol": 0.77, "RPBE": 0.85}, {"member": "Y", "r²SCAN": 0.26, "PBEsol": 0.35, "RPBE": 0.29}, {"member": "Zr", "r²SCAN": 0.65, "PBEsol": 0.78, "RPBE": 0.65}, {"member": "Nb", "r²SCAN": 1.38, "PBEsol": 1.41, "RPBE": 1.29}, {"member": "Mo", "r²SCAN": 1.83, "PBEsol": 1.77, "RPBE": 1.66}, {"member": "Ru", "r²SCAN": 0.86, "PBEsol": 1.02, "RPBE": 0.94}, {"member": "Rh", "r²SCAN": 0.76, "PBEsol": 0.86, "RPBE": 0.74}, {"member": "Pd", "note": "Its record lists a doubt.", "r²SCAN": 0.96, "PBEsol": 0.79, "RPBE": 0.97}, {"member": "Ag", "note": "From both sites the guest relaxed to within 1 Å of one place, so it makes no hop between them."}, {"member": "In", "note": "From both sites the guest relaxed to within 1 Å of one place, so it makes no hop between them."}, {"member": "Sn", "note": "Its record lists a doubt.", "PBEsol": 0.81, "RPBE": 0.9}, {"member": "Sb", "r²SCAN": 0.74, "PBEsol": 0.58, "RPBE": 0.79}, {"member": "Hf", "r²SCAN": 0.71, "PBEsol": 0.8, "RPBE": 0.66}, {"member": "Ta", "r²SCAN": 1.27, "PBEsol": 1.32, "RPBE": 1.15}, {"member": "W", "r²SCAN": 1.89, "PBEsol": 1.82, "RPBE": 1.77}, {"member": "Re", "r²SCAN": 1.83, "PBEsol": 2.05, "RPBE": 1.89}, {"member": "Ir", "note": "Its record lists a doubt.", "r²SCAN": 1.2, "PBEsol": 1.1, "RPBE": 1.28}, {"member": "Pt", "note": "Its record lists a doubt.", "r²SCAN": 1.49, "PBEsol": 1.13, "RPBE": 1.5}, {"member": "Au", "note": "From both sites the guest relaxed to within 1 Å of one place, so it makes no hop between them."}, {"member": "Bi", "note": "Its record lists a doubt.", "r²SCAN": 0.56, "PBEsol": 0.44, "RPBE": 0.61}]}, {"quantity": "the energy of forming the vacancy beside the guest and making the hop, over that for the host's own atom, in eV", "methods_and_checks": ["Plane-wave PAW DFT, on paths that a learned potential proposed, in cells of 100 to 120 atoms that learned potentials quenched. The other methods are single points on them, and PBEsol's and RPBE's are scaled to their own volumes. This sort of host hasn't been checked. In metallic glasses, changes between guests in the main method's mean activation over the host's own atom missed those in measured activation energies of diffusion by 105% of their size. Sites differ, and one guest's barriers in one host scatter by a median 60% of their mean."], "members": [{"member": "Li", "note": "The guest hardly rests at its start, as its path rises by under 0.05 eV, on the band or in the single points."}, {"member": "Be", "r²SCAN": -0.18, "PBEsol": -0.41, "RPBE": -0.32}, {"member": "B", "note": "Its record lists a doubt.", "r²SCAN": 1.07, "PBEsol": 0.85, "RPBE": 1.03}, {"member": "Na", "note": "The guest hardly rests at its start, as its path rises by under 0.05 eV, on the band or in the single points."}, {"member": "Mg", "note": "The guest's places with and without the vacancy are 1.2 Å apart, so the difference between two sites might count as binding."}, {"member": "Al", "note": "The guest hardly rests at its start, as its path rises by under 0.05 eV, on the band or in the single points."}, {"member": "Si", "r²SCAN": -0.36, "PBEsol": -0.64, "RPBE": -0.46}, {"member": "P", "note": "The guest's places with and without the vacancy are 1.5 Å apart, so the difference between two sites might count as binding."}, {"member": "K", "note": "From both sites the guest relaxed to within 1 Å of one place, so it makes no hop between them."}, {"member": "V", "r²SCAN": 0.22, "PBEsol": 0.56, "RPBE": 0.37}, {"member": "Cr"}, {"member": "Mn"}, {"member": "Co"}, {"member": "Ni"}, {"member": "Cu", "note": "The guest's places with and without the vacancy are 1.3 Å apart, so the difference between two sites might count as binding."}, {"member": "Zn", "note": "The guest's places with and without the vacancy are 1.3 Å apart, so the difference between two sites might count as binding."}, {"member": "Ga", "note": "The guest's places with and without the vacancy are 1.4 Å apart, so the difference between two sites might count as binding."}, {"member": "Ge", "note": "The guest's places with and without the vacancy are 1.5 Å apart, so the difference between two sites might count as binding."}, {"member": "Y", "r²SCAN": -1.57, "PBEsol": -1.47, "RPBE": -1.56}, {"member": "Zr", "r²SCAN": -0.53, "PBEsol": -0.45, "RPBE": -0.52}, {"member": "Nb", "r²SCAN": 0.4, "PBEsol": 0.4, "RPBE": 0.33}, {"member": "Mo", "r²SCAN": 0.8, "PBEsol": 0.75, "RPBE": 0.63}, {"member": "Ru", "r²SCAN": -0.01, "PBEsol": 0.06, "RPBE": 0.11}, {"member": "Rh", "r²SCAN": -0.59, "PBEsol": -0.47, "RPBE": -0.63}, {"member": "Pd", "note": "Its record lists a doubt.", "r²SCAN": -0.59, "PBEsol": -0.75, "RPBE": -0.56}, {"member": "Ag", "note": "From both sites the guest relaxed to within 1 Å of one place, so it makes no hop between them."}, {"member": "In", "note": "From both sites the guest relaxed to within 1 Å of one place, so it makes no hop between them."}, {"member": "Sn", "note": "The guest's places with and without the vacancy are 1.3 Å apart, so the difference between two sites might count as binding."}, {"member": "Sb", "r²SCAN": -1.73, "PBEsol": -1.59, "RPBE": -1.6}, {"member": "Hf", "r²SCAN": -0.43, "PBEsol": -0.4, "RPBE": -0.49}, {"member": "Ta", "r²SCAN": 0.28, "PBEsol": 0.3, "RPBE": 0.19}, {"member": "W", "PBEsol": 0.72, "RPBE": 0.75}, {"member": "Re", "r²SCAN": 0.7, "PBEsol": 0.89, "RPBE": 0.75}, {"member": "Ir", "note": "The guest's places with and without the vacancy are 1.1 Å apart, so the difference between two sites might count as binding."}, {"member": "Pt", "note": "Its record lists a doubt.", "r²SCAN": -0.3, "PBEsol": -0.65, "RPBE": -0.18}, {"member": "Au", "note": "From both sites the guest relaxed to within 1 Å of one place, so it makes no hop between them."}, {"member": "Bi", "note": "Its record lists a doubt.", "r²SCAN": -2.07, "PBEsol": -2.11, "RPBE": -1.93}]}]}